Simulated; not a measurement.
{"formula": "C4H14MoN2S4", "space_group": "P-1", "property": "spin–orbit splittings at the band edges", "method": {"name": "r²SCAN with spin–orbit coupling", "program": "dft", "known_error": "In our tests on 11 semiconductors with no atom heavier than tellurium, r²SCAN's split-off energies were typically 5% under the measured ones (in Carrier and Wei, arXiv:cond-mat/0403409), while its gaps are usually too narrow, and its spin splittings have had only one test against measurement (Sakano et al., arXiv:1205.3005)."}, "notes": ["The bands, and so the gap, were made self-consistent with spin–orbit coupling, with no atom moved.", "The crystal has an inversion, which with time reversal keeps every level twofold, so no band's spins are split.", "Coordinates of k are in the reciprocal axes of the conventional cell.", "The remaining notes are on the crystal's structure and ground state.", "In a crystal of molecules, the gap in r²SCAN+rVV10 was typically 35 to 45% narrower than by G₀W₀ in our tests."], "values": {"r²SCAN_gap_without_the_coupling_eV": 2.24, "r²SCAN_gap_with_the_coupling_eV": 2.24, "valence_top_at": "zone-boundary point k = (0, 0.5, 0)", "conduction_bottom_at": "zone-boundary point k = (0.5, 0.5, 0.5)", "valence_spin_splitting_meV": 0, "valence_spin_splitting_coefficient_α_eV_Å": 0, "conduction_spin_splitting_meV": 0, "conduction_spin_splitting_coefficient_α_eV_Å": 0}, "structure": {"cell": {"a": 7.127, "b": 8.16, "c": 10.324, "alpha": 78.94, "beta": 81.97, "gamma": 83.27}, "sites": [["N", "2i", 0.221, 0.2186, 0.073], ["N", "2i", 0.2335, 0.758, 0.4495], ["H", "2i", 0.0932, 0.1983, 0.1329], ["H", "2i", 0.0959, 0.8098, 0.4387], ["H", "2i", 0.1674, 0.5114, 0.5226], ["H", "2i", 0.1719, 0.4772, 0.0723], ["H", "2i", 0.1961, 0.5706, 0.3469], ["H", "2i", 0.1968, 0.2161, 0.9774], ["H", "2i", 0.2585, 0.7743, 0.5423], ["H", "2i", 0.3201, 0.3631, 0.1899], ["H", "2i", 0.3199, 0.1189, 0.1003], ["H", "2i", 0.3246, 0.825, 0.3769], ["H", "2i", 0.4251, 0.6846, 0.9963], ["H", "2i", 0.4524, 0.4158, 0.6451], ["H", "2i", 0.4282, 0.4345, 0.8883], ["H", "2i", 0.469, 0.3826, 0.4068], ["Mo", "2i", 0.2231, 0.032, 0.7315], ["C", "2i", 0.2546, 0.5776, 0.4377], ["C", "2i", 0.289, 0.3789, 0.0873], ["C", "2i", 0.461, 0.5066, 0.4339], ["C", "2i", 0.4638, 0.4198, 0.99], ["S", "2i", 0.025, 0.8451, 0.1652], ["S", "2i", 0.1998, 0.7593, 0.767], ["S", "2i", 0.2356, 0.129, 0.5187], ["S", "2i", 0.4789, 0.0833, 0.808]], "relaxed_in": "r²SCAN+rVV10", "starting_structure": "a measured one from the Crystallography Open Database"}, "ground_state": {"method": "r²SCAN+rVV10", "program": "dft", "energy_above_hull_meV_per_atom": 60, "magnetic_order": "none"}, "notes_on_the_results": {"notes": ["Without the coupling, neither edge is a threefold level that lies clear of the other bands, so no split-off energy is given."]}, "run_times": {"this_property": ["r²SCAN single point, 2 runs (50 atoms): 8 s (18 k-points) and 14 s (72 k-points) on 16 vCPUs (AMD EPYC).", "r²SCAN single point with band energies, 3 runs (50 atoms, 18 k-points): from 12 s (bands at 30 k-points) to 21 s (bands at 94 k-points) on 16 vCPUs (AMD EPYC), summing to 47 s.", "r²SCAN+SOC single point with band energies (50 atoms, 18 k-points, with a search for the band edges over many further k-points): 29 s on 16 vCPUs (AMD EPYC).", "Together these used 26 vCPU-minutes."]}}